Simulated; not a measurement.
{"formula": "YMn6AlGe5", "space_group": "P-6m2", "property": "altermagnetism and spin splitting", "method": {"name": "r²SCAN", "program": "dft", "known_error": "Its classing of a given order agreed with a second analysis for all 137 antiferromagnets in our tests, so it is as sure as the calculated order and structure."}, "notes": ["The remaining notes are on the crystal's structure and ground state.", "A non-collinear magnetic order, of which none was calculated, may be lower.", "r²SCAN can give a metal moments that are too large, or that the real one lacks, and can choose the wrong order.", "r²SCAN's large moments on Mn made several metals' volumes over 5% too large in our tests."], "caution": "The crystal's structure or ground state is in some doubt; see the notes after the results.", "values": {"is_altermagnet": false, "largest_spin_moment_within_a_sphere_μB": 3.19, "best_other_order_less_best_altermagnet_meV_per_magnetic_atom": -57}, "structure": {"cell": {"a": 5.245, "c": 8.285}, "sites": [["Y", "1a", 0, 0, 0], ["Mn", "6n", 0.5008, 0.4992, 0.2489], ["Al", "1d", "1/3", "2/3", 0.5], ["Ge", "1c", "1/3", "2/3", 0], ["Ge", "1e", "2/3", "1/3", 0], ["Ge", "1f", "2/3", "1/3", 0.5], ["Ge", "2g", 0, 0, 0.3472]], "relaxed_in": "r²SCAN", "starting_structure": "a calculated one, made by putting other elements into a structure from the Materials Project or the Crystallography Open Database and relaxing it with the learned potential PET-OMat"}, "ground_state": {"method": "r²SCAN", "program": "dft", "energy_above_hull_meV_per_atom": 49, "magnetic_order": "antiferromagnetic"}, "notes_on_the_results": {"notes": ["In the calculated order, spins are opposed in 2/3 of the Mn–Mn pairs at 2.61 Å and in none at 2.64 Å. The real crystal's pattern can be another.", "It isn't an altermagnet, since a translation takes one spin's atoms to the other's, which makes the two spins' bands the same at every k-point. Of the orders that were searched, the best altermagnet lies 57 meV per Mn higher. That compares the best order of each sort on the structure and k-points of the search's rougher runs, and so leaves out what each gains by relaxing.", "The remaining notes are on the crystal's structure and ground state.", "In its magnetic order, a distortion strains the crystal by up to 0.3% and shifts atoms by up to 0.09 Å, which is averaged out in the structure that is given."]}}